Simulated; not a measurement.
{"formula": "SrEuTe2", "space_group": "R-3m", "property": "electric field gradients and quadrupole couplings", "method": {"name": "r²SCAN+rVV10", "program": "dft", "known_error": "In our tests on 74 crystals, none a known magnet or with a U, 83 quadrupole couplings lay typically 10% from the measured ones, but small ones can be far off, and in four salts with nearly degenerate d orbitals Fe's Mössbauer splittings were mostly 1.6 to 3 times too large."}, "notes": ["The gradients are for atoms at rest. Vzz is the tensor's principal value of largest size. A coupling is the size of eQVzz/h, for the isotope's tabulated quadrupole moment Q (Stone, IAEA, INDC(NDS)-0833, 2021).", "Spin–orbit coupling is left out, which can move the gradients at and beside Eu and Te. In our tests it moved some heavy elements' by next to nothing, and Bi's in Bi₂Se₃ by over half.", "We haven't compared a gradient at Eu with measurement, so the known error doesn't cover it.", "The gradients are those of the magnetic state, whose order, uneven filling of the orbitals or slight distortion can give a site a gradient or an asymmetry that the structure's symmetry forbids. Where it makes a site's atoms differ, the largest is given. An NQR line leaves out the hyperfine field of that order, which would split it.", "The remaining notes are on the crystal's structure and ground state.", "r²SCAN can make the volume of a compound of divalent Eu 5% too small."], "caution": "Some of these results are doubtful; see the notes after them.", "values": {"sites": {"Sr": {"Vzz_1e21_V_per_m2": -0.19, "asymmetry": 0.0, "isotope": "87Sr", "quadrupole_coupling_size_MHz": 1.43, "highest_NQR_line_MHz": 0.238}, "Eu": {"Vzz_1e21_V_per_m2": 0.3, "asymmetry": 0.0, "Vzz_axis": "along c", "isotope": "151Eu", "quadrupole_coupling_size_MHz": 6.56, "highest_NQR_line_MHz": 1.97}, "Te": {"Vzz_1e21_V_per_m2": 0.01}}}, "structure": {"cell": {"a": 4.662, "c": 22.867}, "sites": [["Sr", "3a", 0, 0, 0], ["Eu", "3b", 0, 0, 0.5], ["Te", "6c", 0, 0, 0.2483]], "relaxed_in": "r²SCAN+rVV10", "starting_structure": "a calculated one from the Materials Project"}, "ground_state": {"method": "r²SCAN+rVV10", "program": "dft", "energy_above_hull_meV_per_atom": 6, "magnetic_order": "ferromagnetic", "kind_of_order_is_decided_in_this_method": false}, "notes_on_the_results": {"notes": ["At Sr and Te, a coarser mesh of k-points may change the gradient by up to a quarter, or by 0.04 × 10²¹ V/m² where it is small.", "At Te the asymmetry comes out as 0.00. Only Vzz is given as a value, and it shows only that the gradient is near zero, since in a metal so small a one may be mostly the k-mesh's noise.", "The remaining notes are on the crystal's structure and ground state.", "The magnetic order is undecided, since the lowest states are too close to rank with confidence.", "r²SCAN puts europium's filled 4f states too high, which often closes a gap, and then makes its magnetic order unreliable. In that functional the crystal's electrons nearly fill whole bands, so the real one may well be a semiconductor.", "Spin–orbit coupling takes the ground state's density of states at the Fermi level from 0.10 to 1.10 per eV per atom. So large a change may come from a sharp peak, and is then unreliable.", "r²SCAN+rVV10 can choose the wrong magnetic order in a metal."]}, "run_times": {"this_property": ["r²SCAN+rVV10 single point with electric field gradients, 2 runs (4 atoms, spin-polarised): 43 s (2,916 k-points) and 1.7 min (6,912 k-points) on 16 vCPUs (Intel Xeon)."]}}